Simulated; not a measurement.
{"formula": "K2NaOCl", "space_group": "Amm2", "property": "spin–orbit splittings at the band edges", "method": {"name": "r²SCAN with spin–orbit coupling", "program": "dft", "known_error": "In our tests on 11 semiconductors with no atom heavier than tellurium, r²SCAN's split-off energies were typically 5% under the measured ones (in Carrier and Wei, arXiv:cond-mat/0403409), while its gaps are usually too narrow, and its spin splittings have had only one test against measurement (Sakano et al., arXiv:1205.3005)."}, "notes": ["The bands, and so the gap, were made self-consistent with spin–orbit coupling, with no atom moved.", "The remaining notes are on the crystal's structure and ground state.", "The gap in r²SCAN+rVV10 is typically 20 to 30% too narrow, by our tests."], "values": {"r²SCAN_gap_without_the_coupling_eV": 1.85, "r²SCAN_gap_with_the_coupling_eV": 1.85, "valence_top_at": "Γ", "conduction_bottom_at": "Γ", "valence_spin_splitting_meV": 0, "valence_spin_splitting_coefficient_α_eV_Å": "under 0.05", "conduction_spin_splitting_meV": 0, "conduction_spin_splitting_coefficient_α_eV_Å": "under 0.05"}, "structure": {"cell": {"a": 4.36, "b": 7.349, "c": 7.348}, "sites": [["K", "4d", 0, 0.2491, 0], ["Na", "2b", 0.5, 0, 0.2534], ["O", "2a", 0, 0, 0.2507], ["Cl", "2b", 0.5, 0, 0.7482]], "relaxed_in": "r²SCAN+rVV10", "starting_structure": "a calculated one, made by putting other elements into a structure from the Materials Project or the Crystallography Open Database and relaxing it with the learned potential PET-OMat"}, "ground_state": {"method": "r²SCAN+rVV10", "program": "dft", "energy_above_hull_meV_per_atom": 61, "magnetic_order": "none"}, "notes_on_the_results": {"notes": ["Without the coupling, neither edge is a threefold level that lies clear of the other bands, so no split-off energy is given.", "Spins at the valence edge: the band's two branches lie within 1 meV of each other. Near Γ they have no splitting that is linear in k, or one with a coefficient under 0.05 eV Å. The fit gives about 0.020, which is too small to be resolved here.", "Spins at the conduction edge: the band's two branches lie within 1 meV of each other. Near Γ they have no splitting that is linear in k, or one with a coefficient under 0.05 eV Å.", "The remaining notes are on the crystal's structure and ground state.", "The crystal's structure is within 0.1 Å of space group P4/mmm."]}, "run_times": {"this_property": ["r²SCAN single point, 2 runs (5 atoms): 4 s (72 k-points) and 10 s (300 k-points) on 4 vCPUs.", "r²SCAN single point with band energies, 4 runs (5 atoms, 72 k-points): from 6 s (bands at 5 k-points) to 13 s (bands at 100 k-points) on 4 vCPUs (Intel Xeon), summing to 31 s.", "r²SCAN+SOC single point with band energies (5 atoms, 72 k-points, with a search for the band edges over many further k-points): 30 s on 16 vCPUs (Intel Xeon).", "Together these used 11 vCPU-minutes."]}}